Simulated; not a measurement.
{"formula": "Mg2Cd2TeSe3", "space_group": "C2", "property": "surface energy and band edges", "of": {"face": "(0 0 1)", "terminations": ["half a plane of Cd, with Te at 0.72 Å beneath it as cut", "half a plane of Cd, with Se at 0.71 Å beneath it as cut"]}, "method": {"name": "r²SCAN+rVV10 on a slab, with HSE06 for the band edges that are marked so", "program": "dft", "known_error": "In our tests on ten faces, ionisation energies were on average 0.4 eV off in HSE06 and 0.8 in r²SCAN, and up to 1.1 and 1.7 too low (MgO), and seven faces' affinities 0.3 and 0.4 eV off on average, and up to 0.9 and 1.2; the surface energy is untested."}, "notes": ["The band edges are the crystal's own, and leave out the face's states in the gap, which either side may hold.", "The cut leaves half of one plane on each side, and a face that ends in a whole plane can have very different values.", "The cut breaks 6.0 Cd–Se (2.65 to 2.67 Å), 2.4 Mg–Te (2.76 Å) and 1.2 Cd–Te (2.79 Å) bonds per nm², for the two new faces together.", "The slab's two sides differ, so its energy and stress are their means, and any pair of numbers is in the order of the terminations.", "The slab is bare and stoichiometric. A learned potential (PET-OMat) chose its cut and starting positions, from which r²SCAN+rVV10 relaxed it, with its middle held. A reconstruction may have been missed.", "The remaining notes are on the crystal's structure and ground state.", "The gap in r²SCAN+rVV10 is typically 20 to 30% too narrow, by our tests.", "With spin–orbit coupling a gap in r²SCAN+rVV10 is usually too narrow, so it needn't be nearer the real one than the gap without."], "caution": "Some of these results are doubtful; see the notes after them.", "structure": {"cell": {"a": 13.672, "b": 6.128, "c": 6.129, "beta": 116.44}, "sites": [["Mg", "4c", 0.132, 0, 0.3975], ["Cd", "4c", 0.128, 0.4753, 0.8691], ["Te", "2a", 0, 0.7496, 0], ["Se", "2b", 0, 0.2245, 0.5], ["Se", "4c", 0.25, 0.2359, 0.2595]], "relaxed_in": "r²SCAN+rVV10", "starting_structure": "a calculated one from the Open Quantum Materials Database", "slab": {"atoms": 64, "thickness_A": 22.0, "surface_cell": {"a": 7.49, "b": 11.46, "gamma": 77.5}}}, "values": {"mean_surface_energy_J_per_m2": 0.67, "ionisation_energy_eV": [6.05, 6.4], "electron_affinity_eV": [4.08, 4.43], "ionisation_energy_hse06_eV": [6.31, 6.67], "electron_affinity_hse06_eV": [3.93, 4.28], "filled_surface_states_above_valence_top_eV": 0.85, "mean_tensile_surface_stress_averaged_over_directions_N_per_m": 0.4, "outer_atoms_move_out_from_slab_middle_A": [{"Cd": -0.65}, {"Cd": -1.25}]}, "ground_state": {"method": "r²SCAN+rVV10", "program": "dft", "energy_above_hull_meV_per_atom": 49, "magnetic_order": "none"}, "notes_on_the_results": {"notes": ["Relaxing forms new Cd–Te bonds of 2.80 Å in place of severed ones.", "It moves Cd atoms by up to 2.2 Å, so the values are of a face that has rearranged, and may no longer end as it was cut.", "The values leave out spin–orbit coupling, which takes the crystal's gap from 1.97 to 1.82 eV, and can move both band edges.", "Another cut of this face gives 0.64 J/m², as the mean of its two sides.", "Another cut of this face gives 0.73 J/m²."]}, "run_times": {"this_property": ["The learned potential PET-OMat, first guess at the structure, which DFT may not use (8 atoms): 14 s on 4 vCPUs (Intel Xeon).", "The learned potential PET-OMat, screening and relaxations of candidate slabs, 4 runs (at most 128 atoms): from 41 s (1 face) to 3.5 min (15 faces) on 16 vCPUs, summing to 7.2 min.", "r²SCAN+rVV10 relaxation in a fixed cell, 10 runs (cell with vacuum): from 27 s (40 atoms, 3 k-points, 4 steps) to 2.8 min (64 atoms, 6 k-points, 7 steps) on 16 vCPUs, summing to 11 min.", "r²SCAN+rVV10 single point, 23 runs: from 13 s (16 atoms, 30 k-points) to 4.2 min (64 atoms, 40 k-points, cell with vacuum) on 16 vCPUs, summing to 29 min.", "r²SCAN+rVV10 single point, 5 runs: from 11 s (8 atoms, 54 k-points) to 56 s (40 atoms, 2 k-points, cell with vacuum) on 4 vCPUs, summing to 2.6 min.", "r²SCAN+rVV10 single point with band energies, 5 runs (64 atoms, cell with vacuum): from 2.1 min (8 k-points, bands at 14 k-points) to 7.4 min (6 k-points, bands at 17 k-points) on 16 vCPUs, summing to 22 min.", "r²SCAN+rVV10 single point with band energies, 2 runs (8 atoms, bands at 1 k-point): 15 s (32 k-points) and 19 s (48 k-points) on 4 vCPUs (Intel Xeon).", "HSE06 single point (8 atoms, 48 k-points): 17 s on 16 vCPUs (Intel Xeon).", "HSE06 single point, 5 runs (cell with vacuum): from 87 s (40 atoms, 2 k-points) to 16 min (48 atoms, 6 k-points) on 16 vCPUs, summing to 27 min.", "Together these used 26 vCPU-hours.", "These runs were for 7 cuts of its faces together."]}}